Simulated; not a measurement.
{"formula": "Bi2CmO4Cl", "space_group": "P4/mmm", "property": "band gap", "method": {"name": "HSE06, without phonons or spin–orbit coupling", "program": "dft", "known_error": "We have no test on such magnets, and in our tests on four magnetic dioxides of actinides HSE06 missed the measured gap by 0.3 eV on average."}, "notes": ["Whether the gap is direct is judged in the zone of the magnetic cell, which is twice as large as the crystal's primitive cell and folds its bands.", "Spin–orbit coupling, which is left out, may narrow or close this gap.", "In our tests on 266 insulators with bismuth, it took 0.45 eV off the gap in the median, and up to 1.7.", "HSE06 with spin–orbit coupling isn't set up here for magnets.", "The remaining notes are on the crystal's structure and ground state.", "Nearly all the compounds of Cm from which the hull is built are copies of like elements' compounds, so a missing competing phase is likelier than usual.", "The ground state's two gaps alone don't show whether spin–orbit coupling has inverted the bands.", "r²SCAN can choose the wrong magnetic order, or give one to a crystal that really has none."], "values": {"band_gap_eV": 1.65, "gap_type": "direct", "least_direct_gap_eV": 1.65, "band_gap_with_spin_orbit_eV": null}, "structure": {"cell": {"a": 3.912, "c": 9.087}, "sites": [["Bi", "2g", 0, 0, 0.2807], ["Cm", "1c", 0.5, 0.5, 0], ["O", "4i", 0, 0.5, 0.161], ["Cl", "1d", 0.5, 0.5, 0.5]], "relaxed_in": "r²SCAN", "starting_structure": "a guess, made by putting other elements into another crystal's structure, with its cell estimated from like compounds, by learned potentials and a fit to DFT's volumes"}, "ground_state": {"method": "r²SCAN", "program": "dft", "energy_above_hull_meV_per_atom": 0, "band_gap_eV": 0.5, "band_gap_with_spin_orbit_eV": 0.11, "magnetic_order": "antiferromagnetic"}, "run_times": {"this_property": ["HSE06 single point with band energies (16 atoms, 32 k-points, bands at 1 k-point, spin-polarised): 2.6 min on 16 vCPUs (Intel Xeon)."]}}